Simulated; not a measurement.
{"formula": "BaPdGa6", "space_group": "P4/mmm", "property": "relaxed structure and formation energy", "method": {"name": "r²SCAN", "program": "dft", "known_error": "On alloys and other crystals with few anions or none in our tests, it missed measured formation enthalpies by 0.05 eV per atom and volumes by 1.5% on average. Its competing phases and elements may have used any of our builds. Put on one zero, their energies agreed within 0.13 meV per atom in nine of ten, but about one magnetic run in fifty ended in another state."}, "notes": ["A learned potential took the relaxation's first steps, and DFT finished it. No distortion of lower symmetry was looked for, except any that an order of spins or orbitals brings, so the crystal may be unstable against one.", "The hull is built from a list of measured and predicted phases of these elements, in the same method. Most of those were relaxed by a learned potential and then loosely by DFT, which in a few left the potential's cell as it was.", "In our tests the cohesive energies of 22 transition metals missed by 0.4 eV per atom on average, and a compound carries its elements' errors in proportion.", "The states at the Fermi level are averaged over about 0.1 eV.", "A label such as Ga1 counts that element's sites, in the structure's order.", "The formation energy is relative to bcc Ba, fcc Pd (ferromagnetic in r²SCAN, unlike the real metal; the moments lower that metal by about 10 meV per Pd atom) and α-Ga.", "Our list of phases has no other structure of this formula, so none was compared."], "structure": {"cell": {"a": 4.475, "c": 8.077}, "sites": [["Ba", "1a", 0, 0, 0], ["Pd", "1b", 0, 0, 0.5], ["Ga", "2h", 0.5, 0.5, 0.1597], ["Ga", "4i", 0, 0.5, 0.3355]], "relaxed_in": "r²SCAN", "before_relaxation": {"source": "a calculated one from the Open Quantum Materials Database", "space_group": "P4/mmm", "cell": {"a": 4.511, "c": 8.19}, "sites": [["Ba", "1a", 0, 0, 0], ["Pd", "1b", 0, 0, 0.5], ["Ga", "2h", 0.5, 0.5, 0.1571], ["Ga", "4i", 0, 0.5, 0.3341]]}}, "values": {"formation_energy_eV_per_atom": -0.499, "energy_above_hull_meV_per_atom": 0, "cohesive_energy_eV_per_atom": 3.4, "band_gap_eV": 0.0, "states_at_fermi_level_per_eV_per_atom": 0.29, "unenhanced_sommerfeld_coefficient_mJ_per_K2_per_mol_of_atoms": 0.68, "density_g_per_cm3": 6.8, "volume_Å3_per_atom": 20.22, "magnetic_order": "none", "dimensions_of_bonding": 3, "is_polar": false, "nearest_neighbours_Å": {"Ga–Ga": 2.58, "Pd–Ga": 2.6, "Ba–Ga": 3.42}, "neighbours": {"Ba": "16 Ga (8 at 3.42 and 8 at 3.51 Å)", "Pd": "8 Ga at 2.60 Å [cube]", "Ga1": "5 Ga (1 at 2.58 and 4 at 2.65 Å) and 4 Ba at 3.42 Å", "Ga2": "2 Pd at 2.60 Å, 7 Ga (2 at 2.65, 1 at 2.66 and 4 at 3.16 Å) and 2 Ba at 3.51 Å"}, "lowest_mixture_of_other_formulas": [{"formula": "Ba2PdGa10", "space_group": "I4/mmm", "share_of_atoms": 0.812, "formation_energy_eV_per_atom": -0.5, "structure_is_by_analogy": true}, {"formula": "Pd3Ga7", "space_group": "Im-3m", "share_of_atoms": 0.125, "formation_energy_eV_per_atom": -0.418, "structure_is_from": "the Materials Project"}, {"formula": "Pd2Ga3", "space_group": "P-3m1", "share_of_atoms": 0.062, "formation_energy_eV_per_atom": -0.538, "structure_is_by_analogy": true}], "energy_above_that_mixture_meV_per_atom": -6}, "notes_on_the_results": {"notes": ["The relaxed crystal is itself among the listed phases, one from OQMD.", "No moments survive from a start with parallel spins."]}, "run_times": {"relaxation_and_ground_state": ["The learned potential PET-MAD, first guess at the structure, which DFT may not use (8 atoms): 10 s on 4 vCPUs (Intel Xeon).", "r²SCAN single point, 4 runs (8 atoms): from 4 s (192 k-points, light settings) to 20 s (192 k-points, spin-polarised, light settings) on 4 vCPUs, summing to 50 s.", "r²SCAN relaxation (8 atoms, 216 k-points, 6 steps): 17 s on 4 vCPUs (Intel Xeon 6975P-C).", "r²SCAN single point with band energies (8 atoms, 294 k-points, bands at 148 k-points): 19 s on 4 vCPUs (Intel Xeon 6975P-C).", "Together these used 6.4 vCPU-minutes."]}}